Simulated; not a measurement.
{"series": "Core levels after adsorption of the compounds MCp2 on bare α-Al₂O₃(0001)", "what_changes": "the central atom M", "about": "These values are gathered from the members' own records, and the series may have further members that aren't given here. A pair of members is compared in the methods that have both. The methods disagree on it if two put it in opposite orders, each by more than any stated margin, and it's otherwise too close to tell if one is within that margin. Signs are counted likewise. A percentage is null where the mean size is within the margin. Agreement between methods doesn't show that they're right.", "quantities": [{"quantity": "shift of the named atom's line from the free molecule's, in eV", "methods_and_checks": ["Plane-wave PAW DFT in VASP 6.6.1, as the difference of total energies with and without a core hole, corrected on a surface for the hole's periodic images. Each functional takes the same structure, which r²SCAN+rVV10 in our DFT code relaxed, mostly from a learned potential's proposal. Each element's binding energies are tied to one measured line, so the functionals' agreement on their size shows little, and it's their changes between members that test them. The runs have a frozen core, and on our test molecules r²SCAN's 2p shifts of Al, Si, P and S were on average 6 to 7% larger than all-electron PySCF's, by up to 0.6 eV, and some metals' were off by as large a share or more. A small shift whose initial- and final-state parts nearly cancel can be off by a larger one. A member with unlike atoms of an element gives the sort that its note names. Unless the quantity names an element, that atom can be of another element from one member to the next, as the one that binds comes first. Outside metals each face has its own zero, its vacuum level, so a change of binding energy between faces includes that of their potentials, and spectra wouldn't show it as it stands. Members can differ in their site and coverage, and their own records have the known errors."], "members": [{"member": "MgCp2", "note": "2p3/2 of Mg in MgCp2, bonded to 3 C, and to 3 O of the surface; counted from free MgCp2's Mg bonded to 10 C; its own record has a doubt; its sort is unchecked against measurements", "r²SCAN": -1.23, "HSE06": -1.14, "PBEsol": -1.26}, {"member": "RuCp2", "note": "3d5/2 of Ru in RuCp2, bonded to 10 C, and to Al of the surface; counted from free RuCp2's Ru bonded to 10 C; its sort is unchecked against measurements", "r²SCAN": 0.54, "HSE06": 0.51, "PBEsol": 0.48}], "agreement": {"margin": 0.1, "all methods": {"on_each_member's_sign": {"agree": 2, "disagree": 0}, "on_each_pair's_order": {"agree": 1, "disagree": 0}}, "HSE06 against r²SCAN": {"on_each_member's_sign": {"agree": 2, "disagree": 0}, "on_each_pair's_order": {"agree": 1, "disagree": 0}, "mean_difference": 0.03, "mean_absolute_difference_as_percent_of_the_mean_size": 6.8, "mean_absolute_difference_in_changes_between_members_as_percent_of_their_mean_size": 6.8}, "PBEsol against r²SCAN": {"on_each_member's_sign": {"agree": 2, "disagree": 0}, "on_each_pair's_order": {"agree": 1, "disagree": 0}, "mean_difference": -0.045, "mean_absolute_difference_as_percent_of_the_mean_size": 5.1, "mean_absolute_difference_in_changes_between_members_as_percent_of_their_mean_size": 1.7}}}, {"quantity": "C 1s binding energy from the clean face's vacuum level, in eV", "methods_and_checks": ["Plane-wave PAW DFT in VASP 6.6.1, as the difference of total energies with and without a core hole, corrected on a surface for the hole's periodic images. Each functional takes the same structure, which r²SCAN+rVV10 in our DFT code relaxed, mostly from a learned potential's proposal. Each element's binding energies are tied to one measured line, so the functionals' agreement on their size shows little, and it's their changes between members that test them. The runs have a frozen core, and on our test molecules r²SCAN's 2p shifts of Al, Si, P and S were on average 6 to 7% larger than all-electron PySCF's, by up to 0.6 eV, and some metals' were off by as large a share or more. A small shift whose initial- and final-state parts nearly cancel can be off by a larger one. A member with unlike atoms of an element gives the sort that its note names. Unless the quantity names an element, that atom can be of another element from one member to the next, as the one that binds comes first. Outside metals each face has its own zero, its vacuum level, so a change of binding energy between faces includes that of their potentials, and spectra wouldn't show it as it stands. Members can differ in their site and coverage, and their own records have the known errors."], "members": [{"member": "MgCp2", "note": "1s of C in MgCp2, bonded to H and 2 C, and to Al of the surface; its own record has a doubt; its sort is unchecked against measurements", "r²SCAN": 289.01, "HSE06": 289.05, "PBEsol": 289.15}, {"member": "RuCp2", "note": "1s of C in RuCp2, bonded to H, 2 C and Ru; its sort is unchecked against measurements", "r²SCAN": 290.35, "HSE06": 290.4, "PBEsol": 290.44}], "agreement": {"margin": 0.1, "all methods": {"on_each_member's_sign": {"agree": 2, "disagree": 0}, "on_each_pair's_order": {"agree": 1, "disagree": 0}}, "HSE06 against r²SCAN": {"on_each_member's_sign": {"agree": 2, "disagree": 0}, "on_each_pair's_order": {"agree": 1, "disagree": 0}, "mean_difference": 0.045, "mean_absolute_difference_as_percent_of_the_mean_size": 0.0, "mean_absolute_difference_in_changes_between_members_as_percent_of_their_mean_size": 0.7}, "PBEsol against r²SCAN": {"on_each_member's_sign": {"agree": 2, "disagree": 0}, "on_each_pair's_order": {"agree": 1, "disagree": 0}, "mean_difference": 0.115, "mean_absolute_difference_as_percent_of_the_mean_size": 0.0, "mean_absolute_difference_in_changes_between_members_as_percent_of_their_mean_size": 3.7}}}, {"quantity": "shift from the substrate's own line, of a surface atom that the species has changed, in eV", "methods_and_checks": ["Plane-wave PAW DFT in VASP 6.6.1, as the difference of total energies with and without a core hole, corrected on a surface for the hole's periodic images. Each functional takes the same structure, which r²SCAN+rVV10 in our DFT code relaxed, mostly from a learned potential's proposal. Each element's binding energies are tied to one measured line, so the functionals' agreement on their size shows little, and it's their changes between members that test them. The runs have a frozen core, and on our test molecules r²SCAN's 2p shifts of Al, Si, P and S were on average 6 to 7% larger than all-electron PySCF's, by up to 0.6 eV, and some metals' were off by as large a share or more. A small shift whose initial- and final-state parts nearly cancel can be off by a larger one. A member with unlike atoms of an element gives the sort that its note names. Unless the quantity names an element, that atom can be of another element from one member to the next, as the one that binds comes first. Outside metals each face has its own zero, its vacuum level, so a change of binding energy between faces includes that of their potentials, and spectra wouldn't show it as it stands. Members can differ in their site and coverage, and their own records have the known errors."], "members": [{"member": "MgCp2", "note": "1s of surface O bonded to 3 Al, and to Mg of the species; its own record has a doubt; its sort is unchecked against measurements", "r²SCAN": 0.24, "HSE06": 0.25, "PBEsol": 0.23}, {"member": "RuCp2", "note": "2p3/2 of surface Al bonded to 3 O, and to Ru of the species; its sort is unchecked against measurements", "r²SCAN": -0.46, "HSE06": -0.33, "PBEsol": -0.32}], "agreement": {"margin": 0.1, "all methods": {"on_each_member's_sign": {"agree": 2, "disagree": 0}, "on_each_pair's_order": {"agree": 1, "disagree": 0}}, "HSE06 against r²SCAN": {"on_each_member's_sign": {"agree": 2, "disagree": 0}, "on_each_pair's_order": {"agree": 1, "disagree": 0}, "mean_difference": 0.07, "mean_absolute_difference_as_percent_of_the_mean_size": 20.0, "mean_absolute_difference_in_changes_between_members_as_percent_of_their_mean_size": 17.1}, "PBEsol against r²SCAN": {"on_each_member's_sign": {"agree": 2, "disagree": 0}, "on_each_pair's_order": {"agree": 1, "disagree": 0}, "mean_difference": 0.065, "mean_absolute_difference_as_percent_of_the_mean_size": 21.4, "mean_absolute_difference_in_changes_between_members_as_percent_of_their_mean_size": 21.4}}}]}